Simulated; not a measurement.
{"series": "A free film of a compound in the phase monoclinic (P2₁/c) with (-111) faces, 5 layers of cations thick, at its crystal's own lattice, with 2 × (O replaced by NH) on each face of the cell", "what_changes": "the compound", "about": "These values are gathered from the members' own records, and the series may have further members that aren't given here. A pair of members is compared in the methods that have both. The methods disagree on it if two put it in opposite orders, each by more than any stated margin, and it's otherwise too close to tell if one is within that margin. Signs are counted likewise. A percentage is null where the mean size is within the margin. Agreement between methods doesn't show that they're right.", "quantities": [{"quantity": "the mean surface energy of its two faces, against free NH3 and H2O at 0 K, in J/m²", "methods_and_checks": ["Single points, in VASP unless another code is named, on r²SCAN+rVV10 structures that the learned potential PET-MAD searched, at 0 K with static nuclei. One-shot HSE06 is HSE06's energy and levels on r²SCAN+rVV10's orbitals, without self-consistency. It hasn't been checked against measurements. A search with twice the effort, from another seed, found a lower form, by over 0.02 J/m², in 3 of 34 films with an ending or moved ions that keep their phase. The largest gain was 0.09 J/m², or 8% of their mean surface energy. The records give the forms so found, but a film with no such start may have missed as much."], "members": [{"member": "HfO2", "r²SCAN+rVV10": 2.215, "r²SCAN": 1.998, "PBEsol": 1.814, "LDA": 2.039, "one-shot HSE06": 1.801}, {"member": "ZrO2", "r²SCAN+rVV10": 2.083, "r²SCAN": 1.883, "PBEsol": 1.734, "LDA": 1.952, "one-shot HSE06": 1.727}, {"member": "Hf0.5Zr0.5O2", "r²SCAN+rVV10": 2.145, "r²SCAN": 1.937, "PBEsol": 1.771, "LDA": 1.991, "one-shot HSE06": 1.76}], "agreement": {"margin": 0.02, "all methods": {"on_each_member's_sign": {"agree": 3, "disagree": 0}, "on_each_pair's_order": {"agree": 3, "disagree": 0}}, "r²SCAN against r²SCAN+rVV10": {"on_each_member's_sign": {"agree": 3, "disagree": 0}, "on_each_pair's_order": {"agree": 3, "disagree": 0}, "mean_difference": -0.208, "mean_absolute_difference_as_percent_of_the_mean_size": 9.7, "mean_absolute_difference_in_changes_between_members_as_percent_of_their_mean_size": 12.9}, "PBEsol against r²SCAN+rVV10": {"on_each_member's_sign": {"agree": 3, "disagree": 0}, "on_each_pair's_order": {"agree": 3, "disagree": 0}, "mean_difference": -0.375, "mean_absolute_difference_as_percent_of_the_mean_size": 17.4, "mean_absolute_difference_in_changes_between_members_as_percent_of_their_mean_size": 39.4}, "LDA against r²SCAN+rVV10": {"on_each_member's_sign": {"agree": 3, "disagree": 0}, "on_each_pair's_order": {"agree": 3, "disagree": 0}, "mean_difference": -0.154, "mean_absolute_difference_as_percent_of_the_mean_size": 7.2, "mean_absolute_difference_in_changes_between_members_as_percent_of_their_mean_size": 34.1}, "one-shot HSE06 against r²SCAN+rVV10": {"on_each_member's_sign": {"agree": 3, "disagree": 0}, "on_each_pair's_order": {"agree": 3, "disagree": 0}, "mean_difference": -0.385, "mean_absolute_difference_as_percent_of_the_mean_size": 17.9, "mean_absolute_difference_in_changes_between_members_as_percent_of_their_mean_size": 43.9}}}, {"quantity": "the film's energy over the compound's usual crystal, against free NH3 and H2O at 0 K, in meV per cation", "methods_and_checks": ["Single points, in VASP unless another code is named, on r²SCAN+rVV10 structures that the learned potential PET-MAD searched, at 0 K with static nuclei. One-shot HSE06 is HSE06's energy and levels on r²SCAN+rVV10's orbitals, without self-consistency. It hasn't been checked against measurements. A search with twice the effort, from another seed, found a lower form, by over 0.02 J/m², in 3 of 34 films with an ending or moved ions that keep their phase. The largest gain was 0.09 J/m², or 8% of their mean surface energy. The records give the forms so found, but a film with no such start may have missed as much."], "members": [{"member": "HfO2", "r²SCAN+rVV10": 602.3, "r²SCAN": 543.2, "PBEsol": 493.2, "LDA": 554.4, "one-shot HSE06": 489.7}, {"member": "ZrO2", "r²SCAN+rVV10": 577.1, "r²SCAN": 521.7, "PBEsol": 480.3, "LDA": 540.6, "one-shot HSE06": 478.4}, {"member": "Hf0.5Zr0.5O2", "r²SCAN+rVV10": 588.8, "r²SCAN": 531.5, "PBEsol": 486.0, "LDA": 546.4, "one-shot HSE06": 483.0}], "agreement": {"margin": 3.0, "all methods": {"on_each_member's_sign": {"agree": 3, "disagree": 0}, "on_each_pair's_order": {"agree": 3, "disagree": 0}}, "r²SCAN against r²SCAN+rVV10": {"on_each_member's_sign": {"agree": 3, "disagree": 0}, "on_each_pair's_order": {"agree": 3, "disagree": 0}, "mean_difference": -57.3, "mean_absolute_difference_as_percent_of_the_mean_size": 9.7, "mean_absolute_difference_in_changes_between_members_as_percent_of_their_mean_size": 14.7}, "PBEsol against r²SCAN+rVV10": {"on_each_member's_sign": {"agree": 3, "disagree": 0}, "on_each_pair's_order": {"agree": 3, "disagree": 0}, "mean_difference": -103.0, "mean_absolute_difference_as_percent_of_the_mean_size": 17.5, "mean_absolute_difference_in_changes_between_members_as_percent_of_their_mean_size": 48.8}, "LDA against r²SCAN+rVV10": {"on_each_member's_sign": {"agree": 3, "disagree": 0}, "on_each_pair's_order": {"agree": 3, "disagree": 0}, "mean_difference": -42.3, "mean_absolute_difference_as_percent_of_the_mean_size": 7.2, "mean_absolute_difference_in_changes_between_members_as_percent_of_their_mean_size": 45.2}, "one-shot HSE06 against r²SCAN+rVV10": {"on_each_member's_sign": {"agree": 3, "disagree": 0}, "on_each_pair's_order": {"agree": 3, "disagree": 0}, "mean_difference": -106.0, "mean_absolute_difference_as_percent_of_the_mean_size": 17.9, "mean_absolute_difference_in_changes_between_members_as_percent_of_their_mean_size": 55.2}}}, {"quantity": "the film's gap, in eV", "methods_and_checks": ["Single points, in VASP unless another code is named, on r²SCAN+rVV10 structures that the learned potential PET-MAD searched, at 0 K with static nuclei. One-shot HSE06 is HSE06's energy and levels on r²SCAN+rVV10's orbitals, without self-consistency. The crystals' ionisation energies in HSE06, one-shot or self-consistent, against 9 from photoemission on oxides and GaN: 7% off on average (our mark is 10%), and 3 are too large in size; the changes between them are 71% off (mark 50%), and 24 of 27 go the right way. This missed our marks. A search with twice the effort, from another seed, found a lower form, by over 0.02 J/m², in 3 of 34 films with an ending or moved ions that keep their phase. The largest gain was 0.09 J/m², or 8% of their mean surface energy. The records give the forms so found, but a film with no such start may have missed as much. With hydrogen on the faces, the levels depend on which of several nearly tied arrangements is lowest. In 33 of our first 94 watered films with several forms, those within 0.1 eV of each other differed by over 0.5 eV in the vacuum's step, and by up to 1.9 eV, or 30% of an ionisation energy. One-shot gaps are wider than self-consistent ones by 10% in TiO2, 32% in CeO2, and within 5% of them in our other compounds that had both."], "members": [{"member": "HfO2", "r²SCAN+rVV10": 4.14, "one-shot HSE06": 5.13}, {"member": "ZrO2", "r²SCAN+rVV10": 3.79, "one-shot HSE06": 4.85}, {"member": "Hf0.5Zr0.5O2", "r²SCAN+rVV10": 3.8, "one-shot HSE06": 4.87}], "agreement": {"margin": 0.05, "one-shot HSE06 against r²SCAN+rVV10": {"on_each_member's_sign": {"agree": 3, "disagree": 0}, "on_each_pair's_order": {"agree": 2, "disagree": 0, "too_close_to_tell": 1}, "mean_difference": 1.04, "mean_absolute_difference_as_percent_of_the_mean_size": 26.6, "mean_absolute_difference_in_changes_between_members_as_percent_of_their_mean_size": 22.9}}}, {"quantity": "the crystal's ionisation energy through the film's faces, as their mean, in eV", "methods_and_checks": ["Single points, in VASP unless another code is named, on r²SCAN+rVV10 structures that the learned potential PET-MAD searched, at 0 K with static nuclei. One-shot HSE06 is HSE06's energy and levels on r²SCAN+rVV10's orbitals, without self-consistency. The crystals' ionisation energies in HSE06, one-shot or self-consistent, against 9 from photoemission on oxides and GaN: 7% off on average (our mark is 10%), and 3 are too large in size; the changes between them are 71% off (mark 50%), and 24 of 27 go the right way. This missed our marks. A search with twice the effort, from another seed, found a lower form, by over 0.02 J/m², in 3 of 34 films with an ending or moved ions that keep their phase. The largest gain was 0.09 J/m², or 8% of their mean surface energy. The records give the forms so found, but a film with no such start may have missed as much. With hydrogen on the faces, the levels depend on which of several nearly tied arrangements is lowest. In 33 of our first 94 watered films with several forms, those within 0.1 eV of each other differed by over 0.5 eV in the vacuum's step, and by up to 1.9 eV, or 30% of an ionisation energy. One-shot gaps are wider than self-consistent ones by 10% in TiO2, 32% in CeO2, and within 5% of them in our other compounds that had both."], "members": [{"member": "HfO2", "r²SCAN+rVV10": 6.09, "one-shot HSE06": 6.82}, {"member": "ZrO2", "r²SCAN+rVV10": 6.06, "one-shot HSE06": 6.79}, {"member": "Hf0.5Zr0.5O2", "r²SCAN+rVV10": 6.09, "one-shot HSE06": 6.82}], "agreement": {"margin": 0.05, "one-shot HSE06 against r²SCAN+rVV10": {"on_each_member's_sign": {"agree": 3, "disagree": 0}, "on_each_pair's_order": {"agree": 0, "disagree": 0, "too_close_to_tell": 3}, "mean_difference": 0.73, "mean_absolute_difference_as_percent_of_the_mean_size": 12.0, "mean_absolute_difference_in_changes_between_members_as_percent_of_their_mean_size": null}}}, {"quantity": "the energy of the change from the bare film, against free NH3 and H2O at 0 K, in eV for each (O replaced by NH)", "methods_and_checks": ["Single points, in VASP unless another code is named, on r²SCAN+rVV10 structures that the learned potential PET-MAD searched, at 0 K with static nuclei. One-shot HSE06 is HSE06's energy and levels on r²SCAN+rVV10's orbitals, without self-consistency. It hasn't been checked against measurements. A search with twice the effort, from another seed, found a lower form, by over 0.02 J/m², in 3 of 34 films with an ending or moved ions that keep their phase. The largest gain was 0.09 J/m², or 8% of their mean surface energy. The records give the forms so found, but a film with no such start may have missed as much."], "members": [{"member": "HfO2", "r²SCAN+rVV10": 0.966, "r²SCAN": 0.999, "PBEsol": 0.864, "LDA": 0.874, "one-shot HSE06": 0.912}, {"member": "ZrO2", "r²SCAN+rVV10": 0.998, "r²SCAN": 1.03, "PBEsol": 0.903, "LDA": 0.911, "one-shot HSE06": 0.947}, {"member": "Hf0.5Zr0.5O2", "r²SCAN+rVV10": 0.983, "r²SCAN": 1.016, "PBEsol": 0.884, "LDA": 0.891, "one-shot HSE06": 0.93}], "agreement": {"margin": 0.03, "all methods": {"on_each_member's_sign": {"agree": 3, "disagree": 0}, "on_each_pair's_order": {"agree": 1, "disagree": 0, "too_close_to_tell": 2}}, "r²SCAN against r²SCAN+rVV10": {"on_each_member's_sign": {"agree": 3, "disagree": 0}, "on_each_pair's_order": {"agree": 1, "disagree": 0, "too_close_to_tell": 2}, "mean_difference": 0.0327, "mean_absolute_difference_as_percent_of_the_mean_size": 3.3, "mean_absolute_difference_in_changes_between_members_as_percent_of_their_mean_size": null}, "PBEsol against r²SCAN+rVV10": {"on_each_member's_sign": {"agree": 3, "disagree": 0}, "on_each_pair's_order": {"agree": 1, "disagree": 0, "too_close_to_tell": 2}, "mean_difference": -0.0987, "mean_absolute_difference_as_percent_of_the_mean_size": 10.0, "mean_absolute_difference_in_changes_between_members_as_percent_of_their_mean_size": null}, "LDA against r²SCAN+rVV10": {"on_each_member's_sign": {"agree": 3, "disagree": 0}, "on_each_pair's_order": {"agree": 1, "disagree": 0, "too_close_to_tell": 2}, "mean_difference": -0.0903, "mean_absolute_difference_as_percent_of_the_mean_size": 9.2, "mean_absolute_difference_in_changes_between_members_as_percent_of_their_mean_size": null}, "one-shot HSE06 against r²SCAN+rVV10": {"on_each_member's_sign": {"agree": 3, "disagree": 0}, "on_each_pair's_order": {"agree": 1, "disagree": 0, "too_close_to_tell": 2}, "mean_difference": -0.0527, "mean_absolute_difference_as_percent_of_the_mean_size": 5.4, "mean_absolute_difference_in_changes_between_members_as_percent_of_their_mean_size": null}}}, {"quantity": "the mean surface stress, in N/m", "methods_and_checks": ["Single points, in VASP unless another code is named, on r²SCAN+rVV10 structures that the learned potential PET-MAD searched, at 0 K with static nuclei. One-shot HSE06 is HSE06's energy and levels on r²SCAN+rVV10's orbitals, without self-consistency. It hasn't been checked against measurements. A search with twice the effort, from another seed, found a lower form, by over 0.02 J/m², in 3 of 34 films with an ending or moved ions that keep their phase. The largest gain was 0.09 J/m², or 8% of their mean surface energy. The records give the forms so found, but a film with no such start may have missed as much."], "members": [{"member": "HfO2", "r²SCAN+rVV10": 3.09}, {"member": "ZrO2", "r²SCAN+rVV10": 2.67}, {"member": "Hf0.5Zr0.5O2", "r²SCAN+rVV10": 2.82}]}]}